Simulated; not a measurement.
{"formula": "Sr2Pd3Ge2", "space_group": "C2/m", "property": "plasma frequency and Fermi velocity", "method": {"name": "r²SCAN", "program": "The DFT code and BoltzTraP2 26.3.1", "known_error": "In our tests on 28 metals, its plasma frequencies missed the measured ones by 13% in the median and were mostly too high, most of all in the magnets Fe and FeSn, at 1.7 and 2.6 times the measured."}, "notes": ["BoltzTraP2 interpolated the bands from 1016 irreducible k-points. The sums over the Fermi surface are at 300 K, without spin–orbit coupling. The plasma frequency is Drude's, unscreened. All electrons are taken to have one mean free path λ, which isn't calculated. Correlations that make electrons heavier are left out."], "structure": {"cell": {"a": 11.43, "b": 4.046, "c": 7.289, "beta": 114.5}, "sites": [["Sr", "4i", 0.3757, 0, 0.2369], ["Pd", "2a", 0, 0, 0], ["Pd", "4i", 0.1557, 0, 0.418], ["Ge", "4i", 0.3492, 0, 0.7786]], "relaxed_in": "r²SCAN", "starting_structure": "a calculated one from the Alexandria database"}, "values": {"plasma_frequency_eV": 3.19, "rms_fermi_velocity_1e5_m_per_s": 6.35, "resistivity_times_mean_free_path_1e-16_ohm_m2": 32.6, "lowest_plasma_frequency_eV": 0.86, "highest_plasma_frequency_eV": 4.98, "resistivity_times_mean_free_path_along_best_axis_1e-16_ohm_m2": 13.6, "resistivity_times_mean_free_path_along_worst_axis_1e-16_ohm_m2": 338}, "ground_state": {"method": "r²SCAN", "program": "dft", "energy_above_hull_meV_per_atom": 52, "magnetic_order": "none"}, "notes_on_the_results": {"notes": ["The plasma frequency is 4.98 eV along b, 2.21 at 15° from the normal to the ab plane and 0.86 at 15° from a, with a root mean square of 3.19. On their own k-mesh, these sums have 0.21 states per eV and atom at the Fermi level.", "The resistivity times λ is 13.6 × 10⁻¹⁶ Ω m² along b, 66.0 at 13° from the normal to the ab plane and 338 at 13° from a, with a harmonic mean of 32.6."]}, "run_times": {"this_property": ["r²SCAN single point with band energies, 5 runs (7 atoms, 300 k-points): from 9 s (bands at 144 k-points) to 34 s (bands at 1,016 k-points) on 16 vCPUs, summing to 91 s.", "BoltzTraP2, band interpolation and Boltzmann transport, 3 runs (7 atoms, 4 bands): from 3 s (144 irreducible k-points) to 6 s (1,016 irreducible k-points) on 4 vCPUs (AMD EPYC), summing to 13 s.", "Together these used 25 vCPU-minutes."]}}